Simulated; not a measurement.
{"formula": "Sr2Co(BO3)2", "space_group": "C2/m", "property": "lattice thermal conductivity", "of": {"temperature_K": 300}, "method": {"name": "the phonons' Boltzmann equation with three-phonon, four-phonon and isotope scattering but none by spins, and wave-like tunnelling between branches, on forces from r²SCAN+U", "program": "The DFT code, phono3py 4.13 and FourPhonon 1.3, with our own scripts for the force constants and the isotopes' scattering", "known_error": "In our test of r²SCAN near 300 K on 44 crystals that are bonded in three dimensions, it lay typically 13% above single crystals' measured values and 50% above polycrystals', and one in ten was off by a factor of 2. None of those was a metal or a magnet, or held hydrogen. Our tests used an earlier version of our scripts."}, "notes": ["Those differ slightly, which adds to the error of any difference between the runs, and can by itself fail a check.", "The crystal is taken as perfectly ordered, and any mixing of its elements on one kind of site, as in a solid solution, would usually lower the conductivity, and greatly if their masses differ widely.", "The conductivity is a mean over directions, for the perfect lattice as it is at 0 K, whether or not that survives to this temperature.", "The force constants were fitted to the forces in 64 randomly displaced supercells, with Born charges found by perturbation theory with PBEsol+U, on the crystal as relaxed in that, with a U of 3.32 eV on Co.", "The strongest bonds set the cubic forces' share, which says little of a loosely held atom.", "The carriers' medians are weighted by the heat that each mode carries, and that of the free path needn't be the product of the other two. These medians follow whichever modes still carry the heat, so more scattering can raise them.", "Branches are counted from the lowest at each wavevector.", "The phonons' mesh has 810 wavevectors, and a listed mode's share of the heat is that of all its equivalent wavevectors together. The modes nearest Γ also stand for the longer waves that the mesh misses, so their shares, and those of the lowest frequencies, depend on the mesh.", "Tunnelling between branches is in the conductivity, and is left out of the shares of the heat and of the medians.", "The grains' walls are taken to scatter every phonon. The values by axis within one grain have the bulk crystal's tunnelling.", "An element's sites are numbered in the order in which the structure lists them.", "The heat capacity and the diffusivity too are the vibrations' alone.", "Wavevectors q are in the reciprocal axes of the conventional cell.", "The remaining notes are on the crystal's structure and ground state.", "In our tests on oxides, the gap in r²SCAN with a U missed measured ones by 0.5 eV on average, and was about as often too wide as too narrow.", "r²SCAN+U can choose the wrong magnetic order, or give one to a crystal that really has none."], "structure": {"cell": {"a": 9.06, "b": 5.142, "c": 6.119, "beta": 118.11}, "sites": [["Sr", "4i", 0.2077, 0, 0.6862], ["Co", "2a", 0, 0, 0], ["B", "4i", 0.4407, 0, 0.2377], ["O", "4i", 0.2721, 0, 0.1599], ["O", "8j", 0.0285, 0.269, 0.2752]], "relaxed_in": "r²SCAN+U (U = 2.3 eV on Co)", "starting_structure": "a calculated one from the Open Quantum Materials Database"}, "values": {"conductivity_W_per_m_K": 3.4, "conductivity_by_axis_W_per_m_K": {"a": 3.5, "b": 3.7, "c": 3.3}, "principal_conductivities_W_per_m_K": [3.1, 3.5, 3.7], "isotopically_pure_conductivity_W_per_m_K": 3.5, "conductivity_in_100_nm_grains_W_per_m_K": 2.8, "conductivity_by_axis_within_one_100_nm_grain_W_per_m_K": {"a": 3.0, "b": 3.0, "c": 2.6}, "frequency_below_which_heat_is_carried_in_100_nm_grains_cm-1": {"50%": 80, "90%": 245}, "percent_of_heat_by_the_lowest_three_branches_in_100_nm_grains": 65, "lattice_thermal_diffusivity_mm2_per_s": 1.4, "isochoric_heat_capacity_MJ_per_m3_K": 2.5, "heat_carriers": {"median_free_path_nm": 14, "median_speed_km_per_s": 2.8, "median_lifetime_ps": 4.2, "percent_of_heat_capacity_that_carries_half_the_heat": 1.2}, "frequency_below_which_heat_is_carried_cm-1": {"50%": 71, "90%": 227}, "percent_of_heat_by_frequency_cm-1": {"0 to 50": 29, "50 to 100": 39, "100 to 150": 12, "150 to 200": 8, "200 to 250": 5, "250 to 300": 4, "over 300": 4}, "percent_of_heat_by_branch": {"1": 28, "2": 21, "3": 23, "4": 3, "5": 4, "6": 3, "7 to 33": 19}, "modes_that_carry_the_most_heat": [{"branch": 3, "at": "q = (0, 1/9, 0)", "equivalent_wavevectors": 2, "frequency_cm-1": 54, "speed_km_per_s": 7.2, "lifetime_ps": 12, "percent_of_heat": 3.0}, {"branch": 3, "at": "q = (0, 1/9, 1/9)", "equivalent_wavevectors": 4, "frequency_cm-1": 59, "speed_km_per_s": 6.4, "lifetime_ps": 8.7, "percent_of_heat": 2.8}, {"branch": 3, "at": "q = (0, 0, 1/9)", "equivalent_wavevectors": 2, "frequency_cm-1": 37, "speed_km_per_s": 5.3, "lifetime_ps": 22, "percent_of_heat": 2.6}, {"branch": 1, "at": "q = (1/5, 0, 0)", "equivalent_wavevectors": 2, "frequency_cm-1": 28, "speed_km_per_s": 3.5, "lifetime_ps": 33, "percent_of_heat": 2.0}, {"branch": 2, "at": "q = (0, 1/9, 1/9)", "equivalent_wavevectors": 4, "frequency_cm-1": 36, "speed_km_per_s": 3.5, "lifetime_ps": 17, "percent_of_heat": 1.6}, {"branch": 1, "at": "q = (1/5, 1/9, −1/9)", "equivalent_wavevectors": 4, "frequency_cm-1": 29, "speed_km_per_s": 3.1, "lifetime_ps": 20, "percent_of_heat": 1.6}, {"branch": 3, "at": "q = (1/5, 1/9, 0)", "equivalent_wavevectors": 4, "frequency_cm-1": 74, "speed_km_per_s": 6.6, "lifetime_ps": 4.5, "percent_of_heat": 1.6}, {"branch": 3, "at": "q = (1/5, 1/9, −1/9)", "equivalent_wavevectors": 4, "frequency_cm-1": 71, "speed_km_per_s": 6.5, "lifetime_ps": 4.5, "percent_of_heat": 1.5}], "heat_capacity_weighted_anharmonic_linewidth_percent_of_frequency": 2.5, "cubic_forces_at_classical_thermal_displacements_percent_of_harmonic": 14, "four_phonon_percent_of_heat_carrying_phonons_scattering": 7, "tunnelling_percent_of_conductivity": 10}, "ground_state": {"method": "r²SCAN+U", "program": "dft", "energy_above_hull_meV_per_atom": 0, "magnetic_order": "antiferromagnetic"}, "notes_on_the_results": {"notes": ["The Born charges and ε∞ were averaged over the lattice's symmetry, which moved the charges by up to 3% of the largest one.", "The isotopes' scattering is by Tamura's formula, with each atom's density of modes from our own sum over 30,303 wavevectors, in place of phono3py's widths.", "The direction of the lowest principal value lies 5° from the normal to a and b.", "The forces are those of the antiferromagnetic state that was calculated, at 0 K. Its spins or orbitals then have less symmetry than the crystal, so the fit averages the force constants over their domains, and misses the harmonic forces by 1.6%. Heat that the spins carry is left out, and so is their scattering of phonons. That scattering would lower the lattice's part, above all where the spins are disordered. In our test at 300 K, MnF₂, MnO and MnTe, and NiO and Fe₂O₃ with a U, came out at 0.7 to 1.4 times their measured conductivities, but Cr₂O₃ at 3.4 times.", "The conductivity would be 7% higher without four-phonon scattering, and unchanged in the relaxation-time approximation.", "Our own correction for the longest sound waves, which phono3py's mesh samples poorly, gives 12% of the conductivity.", "Tunnelling isn't calculated again for the mean values without four-phonon scattering, with one isotope of each element and in grains, but is held at 0.33 W/(m K).", "By the fitted force constants, the lowest optical mode at Γ is 111 cm⁻¹, with 59% of its kinetic energy on Sr and 38% on O (36% on O2); and the lowest mode of the waves that double the cell, at q = (0, 0, 1/2), is 69 cm⁻¹, moving the atoms mostly along a, with 44% of its kinetic energy on Sr, 30% on O (16% on O1 and 13% on O2) and 21% on Co.", "A separate calculation of its harmonic spectrum, by frozen waves, found no imaginary mode at its own wavevectors."]}, "run_times": {"this_property": ["Drawing of randomly displaced supercells: 2 s on 4 vCPUs (AMD EPYC).", "r²SCAN+U single point, 61 runs (spin-polarised): from 38 s (88 atoms, 4 k-points) to 9.1 min (110 atoms, 2×2×2 k-mesh) on 16 vCPUs, summing to 2.6 h.", "r²SCAN+U single point, 7 runs (spin-polarised): from 9.1 min (66 atoms, 4 k-points) to 22 min (88 atoms, 4 k-points) on 16 vCPUs (AMD EPYC), summing to 1.9 h.", "PBEsol+U single point, 3 runs (22 atoms, spin-polarised): from 11 s (48 k-points) to 27 s (160 k-points) on 16 vCPUs (AMD EPYC), summing to 49 s.", "PBEsol+U single point, 2 runs (22 atoms, 24 k-points, spin-polarised, light settings): 19 to 20 s each on 4 vCPUs (AMD EPYC).", "PBEsol+U search for the lowest filling of the orbitals, 2 runs (22 atoms, 12 k-points, spin-polarised, light settings): 21 s to 1.8 min each on 4 vCPUs (AMD EPYC).", "PBEsol+U relaxation (22 atoms, 48 k-points, spin-polarised, 7 steps): 26 s on 16 vCPUs (AMD EPYC).", "PBEsol+U single point with band energies, 2 runs (22 atoms, 160 k-points, spin-polarised): 18 s (bands at 15 k-points) and 34 s (bands at 144 k-points) on 16 vCPUs (AMD EPYC).", "PBEsol+U DFPT permittivity and Born charges with their ground state (22 atoms, 64 k-points, 64-point k-mesh for the field's response in a reduced basis, spin-polarised): 3.3 min on 16 vCPUs (AMD EPYC).", "phono3py and FourPhonon, phonon Boltzmann transport with three-phonon scattering and randomly sampled four-phonon processes, after a fit of force constants to given forces (11 atoms, 810 three-phonon q-points): 11 min on 16 vCPUs (AMD EPYC).", "Together these used 76 vCPU-hours."]}}